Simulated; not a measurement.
{"formula": "Ca2LaAu6", "space_group": "P6/mmm", "property": "Mössbauer parameters", "of": {"nucleus": "197Au"}, "method": {"name": "r²SCAN", "program": "dft", "known_error": "Those of linear gold(I) were 11 to 38% too small, and those of square-planar gold(III) up to 1.9 mm/s off, most of all where the measured one is near zero."}, "notes": ["Spin–orbit coupling is left out, which can move the gradients at and beside Au. In our tests it moved some heavy elements' by next to nothing, and Bi's in Bi₂Se₃ by over half.", "The line was fitted to shifts from −1.47 to +2.45 mm/s, so one outside that range may be further off."], "values": {"sites": {"Au": {"isomer_shift_mm_per_s": null, "quadrupole_splitting_mm_per_s": 3.03, "Vzz_1e21_V_per_m2": 28.6, "asymmetry": 0.03, "Vzz_axis": "along c"}}}, "structure": {"cell": {"a": 8.169, "c": 3.631}, "sites": [["Ca", "2c", "1/3", "2/3", 0], ["La", "1a", 0, 0, 0], ["Au", "6k", 0.3348, 0, 0.5]], "relaxed_in": "r²SCAN", "starting_structure": "a calculated one from the Alexandria database"}, "ground_state": {"method": "r²SCAN", "program": "dft", "energy_above_hull_meV_per_atom": 19, "magnetic_order": "none"}, "notes_on_the_results": {"notes": ["The parameters are for atoms at rest. Velocities are for the γ ray of 77.3 keV. The splitting has the sign of eQVzz, for the ground level's tabulated quadrupole moment Q of +547 mb (Stone, IAEA, INDC(NDS)-0833, 2021).", "At Au the isomer shift comes out as +4.75 mm/s.", "By Löwdin's projections in the DFT code, Au's d orbitals hold 9.72 electrons, and dxy + dx²−y² − (dxz + dyz)/2 − dz² is −0.03, with z along the axis of Vzz. These counts move charge from anions to cations, so they compare only between sites with like neighbours, and to about 0.03 electron. A positive imbalance makes Vzz more positive, but uneven p orbitals, which aren't counted, often outweigh it.", "The isomer shift is against a source in Pt, from the density at the nucleus by a straight line that is fitted to the measured shifts of 12 sites. It misses those by nearly a fifth of their range, so the shift isn't given as a value."]}, "run_times": {"this_property": ["r²SCAN single point with electric field gradients (9 atoms, 2,300 k-points): 73 s on 4 vCPUs (Intel Xeon).", "r²SCAN single point with electric field gradients on a coarser k-mesh as a check (9 atoms, 1,152 k-points): 88 s on 4 vCPUs (Intel Xeon).", "r²SCAN single point (9 atoms, 504 k-points): 30 s on 4 vCPUs (AMD EPYC).", "Together these used 13 vCPU-minutes."]}}